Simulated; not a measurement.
{"formula": "YFe2Si2", "space_group": "I4/mmm", "property": "plasma frequency and Fermi velocity", "method": {"name": "r²SCAN", "program": "The DFT code and BoltzTraP2 26.3.1", "known_error": "In our tests on 28 metals, its plasma frequencies missed the measured ones by 13% in the median and were mostly too high, most of all in the magnets Fe and FeSn, at 1.7 and 2.6 times the measured."}, "notes": ["BoltzTraP2 interpolated the bands from 264 irreducible k-points. The sums over the Fermi surface are at 300 K, without spin–orbit coupling. The plasma frequency is Drude's, unscreened. All electrons are taken to have one mean free path λ, which isn't calculated. Correlations that make electrons heavier are left out.", "These are the figures of the magnetic order that is given, and can change much with that order.", "The remaining notes are on the crystal's structure and ground state.", "r²SCAN can give a metal moments that are too large, or that the real one lacks, and can choose the wrong order."], "caution": "The crystal's structure or ground state is in some doubt; see the notes after the results.", "values": {"plasma_frequency_eV": 3.93, "rms_fermi_velocity_1e5_m_per_s": 5.98, "resistivity_times_mean_free_path_1e-16_ohm_m2": 22.0, "lowest_plasma_frequency_eV": 3.41, "highest_plasma_frequency_eV": 4.81, "resistivity_times_mean_free_path_along_best_axis_1e-16_ohm_m2": 16.5, "resistivity_times_mean_free_path_along_worst_axis_1e-16_ohm_m2": 26.4, "spin_polarisation_of_current_percent": 87}, "structure": {"cell": {"a": 3.863, "c": 10.456}, "sites": [["Y", "2a", 0, 0, 0], ["Fe", "4d", 0, 0.5, 0.25], ["Si", "4e", 0, 0, 0.3857]], "relaxed_in": "r²SCAN", "starting_structure": "a calculated one from the Materials Project"}, "ground_state": {"method": "r²SCAN", "program": "dft", "energy_above_hull_meV_per_atom": 0, "magnetic_order": "ferromagnetic"}, "notes_on_the_results": {"notes": ["The plasma frequency is 3.41 eV in the ab plane and 4.81 along c, with a root mean square of 3.93.", "The resistivity times λ is 26.4 × 10⁻¹⁶ Ω m² in the ab plane and 16.5 along c, with a harmonic mean of 22.0.", "The mean plasma frequency is 3.81 eV for the majority spin and 0.98 eV for the minority spin, which add in squares. In these sums the two spins have 0.15 and 0.11 states per eV and atom, with root-mean-square velocities of 7.64 and 2.30 × 10⁵ m/s. With one relaxation time, the current's spin polarisation is 87%, in favour of the majority spin.", "The remaining notes are on the crystal's structure and ground state.", "Learned potentials relaxed some other structures of this formula and put them higher, and DFT didn't calculate them, so one may still be lower."]}, "run_times": {"this_property": ["r²SCAN single point with band energies (5 atoms, 1,125 k-points, bands at 89 k-points, spin-polarised): 49 s on 4 vCPUs (Intel Xeon).", "r²SCAN single point with band energies, 2 runs (5 atoms, 1,125 k-points, spin-polarised): 19 s (bands at 320 k-points) and 20 s (bands at 264 k-points) on 16 vCPUs (AMD EPYC).", "BoltzTraP2, band interpolation and Boltzmann transport, 2 runs (5 atoms): 11 s (7 bands, 264 irreducible k-points) and 15 s (8 bands, 89 irreducible k-points) on 4 vCPUs (Intel Xeon).", "Together these used 15 vCPU-minutes."]}}